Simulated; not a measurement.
{"material": "amorphous SiO₂/largely crystalline HfO₂ with an oxide layer of 75% Mo and 25% Ti", "family": "dipole layers between amorphous silica and largely crystalline hafnia", "design": {"dopant": "Mo", "codopant": "Ti", "share": 25}, "added_cations_1e14_per_cm2": {"Mo": 5.44, "Ti": 1.81}, "method": "Learned potentials made this structure. NEP89 quenched the two films, and PET-MAD relaxed them, and then, with every mass set to 25 u, melted the middle of the stack at 5000 K, held it at 3200 K for 4.5 ps, cooled it to 1400 K in 9 ps and then to 100 K, and relaxed it. r²SCAN at 500 eV (PAW, Γ point, dipole correction) then relaxed it for up to 12 steps, towards 0.12 eV/Å. Atoms tagged 0 stayed where the potentials put them, and those tagged 2 moved as one body. The undoped stacks' and crystalline oxides' values were calculated beforehand in the DFT code, with the same PAW files. A threshold shift is the vacuum step of a blank, which is the same stack with a layer of HfO₂, less this stack's.", "check_against_measurements": "This method missed its check: for six elements, differences between mean shifts were 0.32 V off, where 0.25 was allowed and predicting no change gives 0.44. That supports a large change's direction, and not its size. The other quantities are unchecked. No measured shift was compared for Mo. Measured with Ti alone, in other stacks: about +0.25 V for 1 nm of its oxide (Maeng et al., Applied Physics Letters 96, 082905, 2010).", "limits": "There is no silicon channel, gate metal or fixed charge, and the layer was put at the interface by hand. The potentials have no explicit long-range electrostatics. PET-MAD's energies favour large dipoles more than r²SCAN's do, so it probably exaggerates differences between layers. The slab's free faces can set its gap. The melt's height is fixed by an assumed volume for each oxide, which the added thickness mostly repeats.", "note": "This is one small glass. Its step scatters from glass to glass by 0.6 to 1.2 V, depending on the layer, so only the mean of many is a prediction. A state's shares are as the DFT code divides it among the atoms, and another division would give other shares.", "zero_of_the_shifts": "The blank only adds HfO₂ to HfO₂, which should shift nothing, yet its vacuum step lies 0.26 ± 0.05 V from that of the stack with no layer, for an unknown cause. So the zero of these shifts is unsure by about that much, and those from the blank were mostly more negative than the measured ones.", "threshold_shift_of_all_cells_V": {"mean": -0.298, "standard_error": 0.073, "cells": 119, "mean_from_the_stack_with_no_layer": -0.015}, "r2SCAN": {"vacuum_step_hafnia_less_silica_eV": -1.623, "slab_gap_eV": 2.158, "highest_filled_state_shares": {"O": 0.95, "Si": 0.0, "Hf": 0.05, "Mo": 0.0, "Ti": 0.0}, "lowest_empty_state_shares": {"O": 0.37, "Si": 0.0, "Hf": 0.01, "Mo": 0.57, "Ti": 0.04}, "threshold_shift_V": 0.201, "largest_force_left_eV_per_angstrom": 0.081, "dopants": {"Mo": {"effective_coordination_number": 4.09, "oxygen_bond_angstrom": 1.797, "share_of_its_oxygens_on_Si": 0.08, "share_of_its_oxygens_on_Hf": 0.54}, "Ti": {"effective_coordination_number": 4.25, "oxygen_bond_angstrom": 1.857, "share_of_its_oxygens_on_Si": 0.3, "share_of_its_oxygens_on_Hf": 0.3}}, "Si_O_Si_bridges": 45, "oxygens_on_one_Si": 6, "O_O_bonds": 0}, "structure_from_the_learned_potentials": {"cell_angstrom": [10.5, 10.5, 31.0], "elements": "O O Si O O O O O O Si Si O Si Si Si O O O Si O O O Si O O O Si Si O O Si O O O Si O Si O O Si O O O O O Si O Si O Si Si O O Si Si Si O O O O O Si O O O O Si Si O O O O Hf Hf O Hf O O Hf O Hf O O Hf Hf O Hf O Hf O O O O O O Hf O O O O O Hf O Hf O O Hf Hf O O Hf O O O O O O O O O Hf O O O O Hf O O Hf Hf Hf O O Hf O Hf Hf O O O O O Hf O O O O O O O O O Mo O Mo Mo O O Mo O Ti O O O O O O Mo O O Ti Mo O O", "tags": "100001000111110101000100000111101001000111011101100111001001000100101010111212121111222121222211111122111121212122212122121122121111222222221122111111111111111111111111111111", "positions_angstrom": [[5.153, 4.408, 10.439], [2.27, 1.735, 8.671], [4.449, 5.534, 6.473], [8.019, 7.15, 5.481], [8.524, 3.012, 6.705], [10.477, 5.163, 10.755], [5.318, 6.712, 5.733], [0.569, 9.319, 8.921], [6.514, 10.289, 7.971], [2.828, 0.733, 9.851], [1.942, 8.066, 12.085], [5.59, 8.67, 9.777], [0.446, 1.259, 11.611], [1.134, 10.337, 14.005], [6.81, 8.898, 8.789], [2.639, 0.11, 14.648], [5.598, 1.404, 6.108], [8.317, 9.031, 9.417], [6.651, 0.181, 6.373], [6.735, 7.722, 7.679], [9.37, 0.597, 8.124], [0.698, 1.175, 13.216], [8.494, 4.187, 7.818], [1.124, 5.967, 8.596], [9.398, 8.479, 7.172], [2.342, 7.92, 7.45], [1.857, 1.486, 7.083], [9.886, 3.695, 10.451], [4.148, 1.136, 10.694], [2.307, 6.889, 13.113], [8.127, 1.737, 11.764], [7.057, 4.287, 8.518], [4.11, 5.026, 12.885], [2.818, 5.676, 6.379], [5.484, 4.293, 8.863], [7.227, 3.217, 20.742], [4.62, 2.615, 6.606], [8.17, 0.663, 5.936], [8.886, 5.684, 7.402], [4.851, 8.44, 11.187], [1.115, 9.149, 12.931], [4.625, 7.348, 14.256], [1.88, 10.378, 6.851], [3.274, 8.695, 11.423], [0.58, 2.741, 10.988], [1.262, 5.99, 10.213], [4.791, 5.529, 8.069], [3.545, 6.203, 13.895], [5.495, 9.66, 12.058], [1.972, 9.331, 8.085], [1.638, 6.504, 7.13], [8.548, 3.254, 11.287], [9.856, 2.125, 15.653], [4.24, 5.424, 11.315], [9.27, 1.555, 6.801], [6.573, 7.714, 6.059], [1.065, 7.452, 10.878], [0.367, 1.914, 6.524], [4.869, 4.063, 5.874], [6.754, 1.278, 11.023], [4.868, 2.918, 8.207], [9.285, 6.987, 6.519], [3.149, 9.836, 9.077], [5.037, 6.85, 11.396], [9.59, 3.572, 8.846], [6.321, 9.27, 5.586], [5.364, 0.76, 11.707], [9.541, 9.507, 8.428], [1.621, 0.442, 10.888], [3.066, 2.214, 6.286], [2.765, 5.478, 10.61], [0.346, 6.641, 6.128], [2.781, 1.416, 19.237], [8.417, 9.97, 21.391], [2.416, 2.687, 15.244], [3.033, 0.815, 23.982], [6.547, 5.877, 21.756], [8.282, 9.906, 23.503], [4.842, 10.171, 21.238], [6.531, 7.501, 25.516], [3.102, 8.478, 18.32], [6.455, 5.354, 18.264], [10.07, 5.999, 21.859], [5.761, 8.291, 15.572], [10.032, 6.062, 23.993], [3.028, 4.688, 25.467], [8.286, 3.398, 25.09], [7.197, 8.665, 17.163], [4.784, 8.649, 25.087], [7.95, 0.847, 17.236], [1.284, 7.178, 23.701], [4.781, 1.933, 23.696], [4.783, 7.18, 23.698], [3.03, 9.939, 25.45], [1.719, 2.912, 20.27], [10.144, 7.288, 20.096], [9.916, 3.506, 21.366], [1.019, 0.53, 19.727], [8.314, 8.588, 19.803], [10.025, 8.676, 21.626], [10.031, 7.5, 25.516], [3.033, 6.062, 23.993], [1.69, 8.055, 16.877], [1.235, 9.795, 21.336], [2.926, 5.838, 21.799], [8.525, 4.467, 16.783], [6.532, 6.065, 23.99], [1.262, 4.61, 21.325], [10.036, 2.248, 25.51], [10.053, 7.094, 18.002], [8.283, 8.652, 25.088], [1.451, 8.315, 19.958], [8.288, 4.657, 23.51], [1.287, 1.932, 23.691], [1.278, 9.904, 23.503], [5.092, 8.281, 21.223], [6.535, 9.944, 25.459], [8.782, 5.632, 19.644], [4.788, 9.905, 23.504], [10.037, 4.69, 25.467], [10.147, 1.976, 20.126], [3.033, 2.245, 25.516], [2.966, 0.334, 21.861], [9.63, 2.905, 18.374], [4.778, 4.654, 23.511], [4.782, 3.398, 25.092], [0.258, 9.96, 15.294], [6.533, 4.691, 25.461], [4.648, 6.393, 20.902], [8.284, 4.877, 21.389], [10.077, 5.109, 18.033], [6.629, 0.394, 21.869], [8.281, 7.181, 23.699], [10.034, 0.813, 23.983], [6.532, 2.251, 25.512], [1.283, 8.648, 25.088], [6.532, 0.815, 23.985], [3.035, 7.498, 25.519], [10.032, 9.942, 25.458], [8.284, 1.932, 23.697], [5.201, 1.488, 13.16], [0.856, 5.569, 19.666], [1.285, 3.397, 25.089], [1.283, 4.653, 23.508], [6.264, 10.153, 19.275], [10.085, 0.685, 21.855], [6.613, 6.328, 15.766], [9.618, 7.524, 15.498], [4.697, 4.445, 19.937], [3.954, 6.952, 19.142], [6.46, 10.017, 14.815], [7.085, 2.862, 15.659], [7.727, 9.781, 18.393], [3.599, 10.026, 19.53], [3.139, 1.21, 16.055], [10.483, 8.534, 16.543], [4.43, 8.729, 16.857], [2.904, 5.512, 15.194], [8.626, 2.469, 16.715], [4.808, 4.3, 16.378], [6.43, 1.276, 14.481], [9.688, 9.597, 17.775], [4.612, 1.745, 20.274], [4.854, 1.239, 15.936], [2.425, 0.228, 17.412], [7.848, 1.595, 13.359], [3.18, 2.562, 17.626], [5.749, 3.062, 19.761], [8.615, 0.69, 19.792], [9.404, 0.79, 11.352], [2.778, 4.148, 16.353], [6.48, 4.811, 16.664], [1.246, 4.582, 17.122], [6.236, 2.742, 18.143]]}, "structure_after_r2SCAN": {"cell_angstrom": [10.5, 10.5, 31.0], "elements": "O O Si O O O O O O Si Si O Si Si Si O O O Si O O O Si O O O Si Si O O Si O O O Si O Si O O Si O O O O O Si O Si O Si Si O O Si Si Si O O O O O Si O O O O Si Si O O O O Hf Hf O Hf O O Hf O Hf O O Hf Hf O Hf O Hf O O O O O O Hf O O O O O Hf O Hf O O Hf Hf O O Hf O O O O O O O O O Hf O O O O Hf O O Hf Hf Hf O O Hf O Hf Hf O O O O O Hf O O O O O O O O O Mo O Mo Mo O O Mo O Ti O O O O O O Mo O O Ti Mo O O", "tags": "100001000111110101000100000111101001000111011101100111001001000100101010111212121111222121222211111122111121212122212122121122121111222222221122111111111111111111111111111111", "positions_angstrom": [[5.153, 4.401, 10.44], [2.27, 1.735, 8.671], [4.449, 5.534, 6.473], [8.019, 7.15, 5.481], [8.524, 3.012, 6.705], [10.49, 5.154, 10.76], [5.318, 6.712, 5.733], [0.569, 9.319, 8.921], [6.514, 10.289, 7.971], [2.84, 0.736, 9.849], [1.952, 8.044, 12.122], [5.588, 8.68, 9.773], [0.465, 1.251, 11.624], [1.134, 10.34, 14.051], [6.81, 8.898, 8.789], [2.626, 0.172, 14.7], [5.598, 1.404, 6.108], [8.316, 9.031, 9.416], [6.651, 0.181, 6.373], [6.735, 7.722, 7.679], [9.37, 0.597, 8.124], [0.675, 1.163, 13.242], [8.494, 4.187, 7.818], [1.124, 5.967, 8.596], [9.398, 8.479, 7.172], [2.342, 7.92, 7.45], [1.857, 1.486, 7.083], [9.898, 3.688, 10.448], [4.168, 1.141, 10.681], [2.313, 6.872, 13.166], [8.155, 1.704, 11.721], [7.057, 4.287, 8.518], [4.139, 5.047, 12.888], [2.818, 5.676, 6.379], [5.484, 4.293, 8.863], [7.256, 3.142, 21.048], [4.62, 2.615, 6.606], [8.17, 0.663, 5.936], [8.886, 5.684, 7.402], [4.854, 8.436, 11.181], [1.161, 9.149, 12.977], [4.647, 7.393, 14.238], [1.88, 10.378, 6.851], [3.275, 8.661, 11.435], [0.586, 2.734, 11.0], [1.265, 5.996, 10.217], [4.791, 5.529, 8.069], [3.59, 6.212, 13.914], [5.488, 9.659, 12.052], [1.972, 9.331, 8.085], [1.638, 6.504, 7.13], [8.558, 3.229, 11.267], [9.786, 2.152, 15.859], [4.252, 5.432, 11.312], [9.27, 1.555, 6.801], [6.573, 7.714, 6.059], [1.059, 7.444, 10.917], [0.367, 1.914, 6.524], [4.869, 4.063, 5.874], [6.779, 1.24, 10.996], [4.868, 2.918, 8.207], [9.285, 6.987, 6.519], [3.149, 9.836, 9.077], [5.062, 6.848, 11.378], [9.59, 3.572, 8.846], [6.321, 9.27, 5.586], [5.382, 0.755, 11.688], [9.541, 9.507, 8.428], [1.657, 0.45, 10.916], [3.066, 2.214, 6.286], [2.77, 5.493, 10.623], [0.346, 6.641, 6.128], [2.863, 1.4, 19.277], [8.512, 9.95, 21.472], [2.654, 2.796, 15.328], [3.135, 0.795, 24.06], [6.668, 5.883, 21.84], [8.385, 9.887, 23.581], [4.928, 10.155, 21.302], [6.634, 7.482, 25.594], [3.141, 8.428, 18.411], [6.51, 6.1, 18.524], [10.159, 5.985, 21.935], [5.754, 8.345, 15.572], [10.134, 6.042, 24.071], [3.131, 4.668, 25.545], [8.388, 3.378, 25.167], [7.182, 8.745, 17.192], [4.886, 8.63, 25.165], [7.882, 0.894, 17.451], [1.386, 7.159, 23.779], [4.883, 1.913, 23.774], [4.885, 7.161, 23.776], [3.133, 9.919, 25.528], [1.824, 2.897, 20.333], [10.205, 7.28, 20.166], [10.015, 3.477, 21.441], [1.089, 0.519, 19.774], [8.396, 8.564, 19.886], [10.127, 8.666, 21.698], [10.133, 7.481, 25.594], [3.135, 6.042, 24.071], [1.724, 8.051, 16.946], [1.33, 9.796, 21.393], [3.028, 5.804, 21.869], [8.418, 4.559, 16.942], [6.634, 6.045, 24.068], [1.355, 4.578, 21.396], [10.139, 2.228, 25.588], [10.098, 7.064, 18.078], [8.385, 8.632, 25.166], [1.495, 8.302, 20.005], [8.39, 4.637, 23.588], [1.389, 1.912, 23.769], [1.38, 9.884, 23.581], [5.126, 8.268, 21.315], [6.637, 9.924, 25.537], [8.85, 5.572, 19.73], [4.89, 9.885, 23.582], [10.14, 4.671, 25.545], [10.216, 1.96, 20.176], [3.135, 2.225, 25.594], [3.061, 0.37, 21.916], [9.646, 2.954, 18.483], [4.88, 4.635, 23.588], [4.884, 3.378, 25.169], [0.27, 9.913, 15.337], [6.635, 4.671, 25.539], [4.749, 6.387, 20.985], [8.396, 4.854, 21.492], [10.16, 5.064, 18.127], [6.718, 0.366, 21.945], [8.383, 7.161, 23.777], [10.137, 0.793, 24.061], [6.635, 2.231, 25.59], [1.385, 8.628, 25.166], [6.635, 0.796, 24.062], [3.137, 7.479, 25.597], [10.134, 9.922, 25.536], [8.386, 1.912, 23.774], [5.237, 1.485, 13.143], [0.913, 5.528, 19.736], [1.388, 3.377, 25.167], [1.385, 4.633, 23.586], [6.302, 10.033, 19.416], [10.184, 0.669, 21.921], [6.668, 6.485, 15.842], [9.692, 7.433, 15.563], [4.915, 4.418, 20.111], [3.935, 6.884, 19.255], [6.556, 9.996, 14.779], [7.109, 2.718, 15.645], [7.758, 9.752, 18.481], [3.623, 9.98, 19.616], [3.228, 1.246, 16.085], [10.512, 8.488, 16.596], [4.448, 8.674, 16.925], [3.079, 5.499, 15.262], [8.474, 2.504, 16.829], [4.91, 4.601, 16.884], [6.499, 1.247, 14.436], [9.668, 9.558, 17.799], [4.796, 1.664, 20.159], [4.94, 1.154, 15.979], [2.499, 0.299, 17.468], [7.905, 1.563, 13.319], [3.322, 2.603, 17.719], [5.931, 3.044, 19.891], [8.675, 0.676, 19.881], [9.437, 0.764, 11.32], [2.941, 4.22, 16.526], [6.558, 5.231, 17.083], [1.345, 4.605, 17.184], [6.662, 3.195, 18.307]]}, "run_times": ["melt and quench of 2 cells with the learned potential PET-MAD, 64 runs (174 atoms): 2,381 to 6,620 s each on 4 vCPUs (AMD EPYC, Intel Xeon).", "r²SCAN relaxation, 127 runs (174 atoms): 99 to 1,526 s each on 16 vCPUs (AMD EPYC, Intel Xeon).", "HSE06 single point, 4 runs (174 atoms): 614 to 946 s each on 16 vCPUs (AMD EPYC, Intel Xeon)."]}